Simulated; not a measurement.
{"formula": "CuHgCr4S8", "space_group": "F-43m", "property": "plasma frequency and Fermi velocity", "method": {"name": "r²SCAN", "program": "The DFT code and BoltzTraP2 26.3.1", "known_error": "In our tests on 28 metals, its plasma frequencies missed the measured ones by 13% in the median and were mostly too high, most of all in the magnets Fe and FeSn, at 1.7 and 2.6 times the measured."}, "notes": ["BoltzTraP2 interpolated the bands from 84 irreducible k-points. The sums over the Fermi surface are at 300 K, without spin–orbit coupling. The plasma frequency is Drude's, unscreened. All electrons are taken to have one mean free path λ, which isn't calculated. Correlations that make electrons heavier are left out.", "These are the figures of the magnetic order that is given, and can change much with that order.", "The remaining notes are on the crystal's structure and ground state.", "Without a U, r²SCAN can turn an insulating sulfide or selenide with moments into a metal, as r²SCAN did GaV₄S₈ in our tests, though most such metals had no gap in HSE06 either.", "r²SCAN can give a metal moments that are too large, or that the real one lacks, and can choose the wrong order."], "values": {"plasma_frequency_eV": 1.43, "rms_fermi_velocity_1e5_m_per_s": 1.87, "resistivity_times_mean_free_path_1e-16_ohm_m2": 47.8, "spin_polarisation_of_current_percent": 96}, "structure": {"cell": {"a": 10.077}, "sites": [["Cu", "4a", 0, 0, 0], ["Hg", "4c", 0.25, 0.25, 0.25], ["Cr", "16e", 0.6273, 0.6273, 0.6273], ["S", "16e", 0.3908, 0.3908, 0.3908], ["S", "16e", 0.8671, 0.8671, 0.8671]], "relaxed_in": "r²SCAN", "starting_structure": "a calculated one, made by putting other elements into a structure from the Materials Project or the Crystallography Open Database and relaxing it with the learned potential PET-OMat"}, "ground_state": {"method": "r²SCAN", "program": "dft", "energy_above_hull_meV_per_atom": 22, "magnetic_order": "ferromagnetic"}, "notes_on_the_results": {"notes": ["The mean plasma frequency is 1.41 eV for the majority spin and 0.20 eV for the minority spin, which add in squares. In these sums the two spins have 0.39 and 0.01 states per eV and atom, with root-mean-square velocities of 1.88 and 1.53 × 10⁵ m/s. With one relaxation time, the current's spin polarisation is 96%, in favour of the majority spin.", "The remaining notes are on the crystal's structure and ground state.", "The ground state's Fermi level lies about 0.2 eV below a gap of about 0.4 eV, with 1 hole between them for every 14 atoms."]}, "run_times": {"this_property": ["r²SCAN single point with band energies, 5 runs (14 atoms, 8×8×8 k-mesh, spin-polarised): from 18 s (bands at 20 k-points) to 2.8 min (bands at 320 k-points) on 16 vCPUs (Intel Xeon), summing to 6.1 min.", "BoltzTraP2, band interpolation and Boltzmann transport, 3 runs (14 atoms, 8 bands): from 4 s (20 irreducible k-points) to 4 s (84 irreducible k-points) on 4 vCPUs (AMD EPYC), summing to 12 s.", "Together these used 98 vCPU-minutes."]}}